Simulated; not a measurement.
{"formula": "Ba7Zr(BO3)6", "space_group": "R-3", "property": "point defect", "of": {"defect": "Si on B's site"}, "method": {"name": "r²SCAN supercell at one k-point, searched from several starting structures in PBEsol, corrected for its size, and set against HSE06's band edges", "program": "VASP 6.6.1, with our DFT code for the band edges and the permittivity, and pydefect 0.10.1 for the correction"}, "notes": ["Charges from +1 to −1 were calculated, in a supercell of 64 atoms whose images lie 10.0 Å apart. There, at one mean-value k-point, away from Γ, VASP relaxed ten defect structures with PBEsol, and then, with r²SCAN, the best at each charge that the defect held. A relaxation stops, often at its first step in the second functional, once it is predicted to gain under 4 meV more in the first or 8 meV in the second, and that gain is counted. One that runs out of steps may have up to 50 meV left. The size correction (after Kumagai and Oba) uses a static permittivity of 12.1 to 12.5 by axis.", "The remaining notes are on the crystal's structure and ground state.", "The gap in r²SCAN is typically 20 to 30% too narrow, by our tests."], "caution": "Some of these results are doubtful; see the notes after them.", "structure": {"cell": {"a": 13.146, "c": 9.697}, "sites": [["Ba", "3a", 0, 0, 0], ["Ba", "18f", 0.0396, 0.4667, 0.309], ["Zr", "3b", 0, 0, 0.5], ["B", "18f", 0.0583, 0.1952, 0.248], ["O", "18f", -0.0032, 0.7459, 0.7961], ["O", "18f", 0.0382, 0.1495, 0.3839], ["O", "18f", 0.0443, 0.8656, 0.1677]], "relaxed_in": "r²SCAN", "starting_structure": "a guess, made by putting other elements into another crystal's structure, and relaxing or resizing it with learned potentials"}, "values": {"host_band_gap_eV": 5.74, "stable_charges": [1], "further_charges_may_be_stable": true, "transition_levels": [], "formation_energy_with_fermi_level_at_valence_band_top_eV": {"+1": -2.63}, "formation_energy_with_fermi_level_in_mid_gap_eV": 0.24, "growth_for_these_energies": {"favours_the_defect": "most", "chemical_potentials_from_elements_at_0_K_eV": {"Si": -0.81, "B": -0.25}, "in_equilibrium_with": ["solid BaZr(BO₃)₂ from the Materials Project", "solid ZrB₂ from the Materials Project", "solid Ba₂SiO₄ from the Materials Project", "solid Ba₃Si₂B₆O₁₆ from the Materials Project"]}}, "ground_state": {"method": "r²SCAN", "program": "our DFT code", "energy_above_hull_meV_per_atom": 0, "magnetic_order": "none"}, "notes_on_the_results": {"notes": ["Aligned by the mean electrostatic potential, HSE06's valence-band top lies 0.82 eV below r²SCAN's, and its conduction-band bottom 0.39 eV above r²SCAN's, whose gap is 4.53 eV with the supercell's settings. Unless it is said below, a deep level stays put while those edges move, so its depth changes by that edge's shift.", "At a charge of +1, it has 4 O at 1.60 to 1.72 Å, where B had 3 O at 1.37 to 1.42 Å, and lies 0.6 Å off the site, and 2 O atoms have moved 0.8 to 0.9 Å towards the defect's site. At a charge of −1, it has 3 O at 1.65 to 1.70 Å, where B had 3 O at 1.37 to 1.42 Å, and lies 0.5 Å off the site.", "At a charge of −1, but for the move of the conduction-band bottom to HSE06's, electrons are bound hardly more deeply than in the perfect crystal, if at all, and may lie on the host. So that charge isn't counted. Whether a charge more negative than +1 is stable isn't known, since that turns on an energy that this method can't give.", "These numbers aren't settled, and are only for information. With the Fermi level at the valence-band top, the formation energy came out at 2.28 eV at a charge of 0 and 6.14 eV at −1. Counted from the valence-band top, the runs put the level (+1/−1) at 4.39 eV.", "O₂ is taken as no richer than at 1000 K and 1 bar, and all else is at 0 K. With the Fermi level less than 2.63 eV above the valence-band top its energy is below zero, so it would form until it had pushed the Fermi level back. The supercell's shape and volume were held, and the strain around this Si reaches its images, so the formation energies may be too high or too low.", "Only the nearest neighbours are listed, so longer bonds may be left out. HSE06 often makes so wide a gap too narrow, by a few tenths of an eV or, in the widest, by over 2 eV, so levels may lie further from one edge or both than is given, and one just inside the true gap may be missed. The edges' error also passes into the formation energies of charged states, and of those with a shallow or localised carrier."], "on_the_method": {"known_error": "Twenty donors' levels were 0.15 eV from measured ones on average, but the seven deeper than 0.1 eV were 0.4 off and the worst 1.4; formation energies were 0.5 eV off for Schottky and Frenkel pairs, nearly all in halides, and a like calculation of neutral oxygen vacancies was 0.8 eV off."}}, "run_times": {"this_property": ["Our DFT code, r²SCAN single point (32 atoms, 3×3×3 k-mesh): 19 s on 4 vCPUs (Intel Xeon).", "Our DFT code, HSE06 single point with band energies (32 atoms, 3×3×3 k-mesh, bands at 1 k-point): 2.6 min on 16 vCPUs (AMD EPYC).", "Our DFT code, r²SCAN single point with band energies (32 atoms, 54 k-points, bands at 4 k-points): 10 s on 16 vCPUs (AMD EPYC).", "Our DFT code, r²SCAN DFPT Γ-point phonons, permittivity and Born charges with their ground state (32 atoms, 3×3×3 k-mesh, further k-points of its own for the field's response): 58 s on 16 vCPUs (AMD EPYC).", "pydefect, finite-size charge corrections, 10 runs: 2 to 3 s each on 4 vCPUs, summing to 26 s.", "Its runs, timed or not, include those on the perfect crystal, and any on an element, but not those behind its hull of competing phases."]}}